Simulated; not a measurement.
{"formula": "TlI3", "space_group": "Pnma", "property": "band gap under pressure", "method": {"name": "r²SCAN+rVV10, from cells of slightly less and more volume with the shape and atoms relaxed, at 0 K", "program": "dft", "known_error": "In our tests of r²SCAN on nine mostly stiff crystals without moments, the gap's dE/d ln V was on average 1.0 eV from the measured one and its dE/dP 7 meV per GPa, though a soft crystal's error per GPa can be many times that."}, "notes": ["The slopes leave out spin–orbit coupling, which can change them.", "The remaining notes are on the crystal's structure and ground state.", "The gap of a halide in r²SCAN+rVV10 is typically 25 to 35% too narrow, by our tests.", "With spin–orbit coupling a gap in r²SCAN+rVV10 is usually too narrow, so it needn't be nearer the real one than the gap without."], "values": {"gap_slope_with_pressure_meV_per_GPa": -156, "gap_slope_with_log_volume_eV": 2.5, "least_direct_gap_slope_with_log_volume_eV": 2.11, "hydrostatic_bulk_modulus_GPa": 16.0}, "structure": {"cell": {"a": 10.451, "b": 6.35, "c": 9.499}, "sites": [["Tl", "4c", 0.1682, 0.25, 0.0251], ["I", "4c", 0.1239, 0.25, 0.5421], ["I", "4c", 0.3497, 0.25, 0.3423], ["I", "4c", 0.4153, 0.25, 0.7633]], "relaxed_in": "r²SCAN+rVV10", "starting_structure": "a calculated one from the Materials Project"}, "ground_state": {"method": "r²SCAN+rVV10", "program": "dft", "energy_above_hull_meV_per_atom": 0, "band_gap_eV": 1.67, "band_gap_with_spin_orbit_eV": 1.51, "magnetic_order": "none"}, "notes_on_the_results": {"notes": ["With 2% less and more volume (steps of 0.02 in ln V), and the shape and atoms relaxed, the pressure changes by +0.34 and −0.30 GPa, which is a bulk modulus of 16.0 GPa. Each 1% of volume changes a by 0.23%, b by 0.32% and c by 0.45%.", "The r²SCAN+rVV10 gap changes by −52 meV when squeezed and by +48 meV when stretched, so dE/d ln V is 2.50 eV and dE/dP is −156.4 meV per GPa.", "The least direct gap changes by −44 meV when squeezed and by +41 meV when stretched, so its dE/d ln V is 2.11 eV and its dE/dP is −132.2 meV per GPa."]}, "run_times": {"this_property": ["r²SCAN+rVV10 relaxation in a fixed cell, 6 runs (16 atoms, 60 k-points): from 13 s (1 step) to 50 s (6 steps) on 16 vCPUs (AMD EPYC), summing to 3.1 min.", "r²SCAN+rVV10 single point with band energies, 3 runs (16 atoms, 16 k-points, bands at 72 k-points): 11 to 21 s each on 16 vCPUs (AMD EPYC), summing to 50 s.", "Together these used 62 vCPU-minutes."]}}